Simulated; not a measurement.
{"title": "HCl breaking the Si–O back bond of (*O)₂SiF₂, on α-quartz SiO₂(0001) with 9.7 geminal silanols per nm²", "sort": "cleavage of a back bond", "process": "chemical etching, by neutral molecules or atoms in a vacuum, with no ions, light or solvent", "equation": "(*O)₂SiF₂ + HCl(g) → (*O)SiClF₂ + *OH", "notation": "A star marks an atom that is bound to the rest of the solid, a dot a dangling bond, and (g) one molecule or atom in the gas.", "surface": "α-quartz SiO₂(0001) with 9.7 geminal silanols per nm². On the reacting Si atom, F and F took the place of OH and OH.", "molecules": ["HCl, hydrogen chloride"], "series": [{"series": "A molecule breaks one of a surface atom's bonds (the proton's relay: none; the surface: α-quartz SiO₂(0001) with 9.7 geminal silanols per nm²; the site: 1; the bond: to *O (a back bond); the atom's end groups: F₂; the atom's bonds to the solid: 2)", "what_changes": "the etchant", "here": "HCl"}, {"series": "A molecule breaks one of a surface atom's bonds (the etchant: HCl; the surface: α-quartz SiO₂(0001) with 9.7 geminal silanols per nm²; the site: 1; the bond: to *O (a back bond); the atom's end groups: F₂; the atom's bonds to the solid: 2)", "what_changes": "the proton's relay", "here": "none"}, {"series": "A molecule breaks one of a surface atom's bonds (the etchant: HCl; the proton's relay: none; the surface: α-quartz SiO₂(0001) with 9.7 geminal silanols per nm²; the site: 1; the bond: to *O (a back bond); the atom's bonds to the solid: 2)", "what_changes": "the atom's end groups", "here": "F₂"}, {"series": "A molecule breaks one of a surface atom's bonds (the etchant: HCl; the proton's relay: none; the atom's end groups: F₂; the atom's bonds to the solid: 2; the kind of bond: one to the solid)", "what_changes": "the surface and its site", "here": "α-quartz SiO₂(0001) with 9.7 geminal silanols per nm²; site 1; (*O)₂SiF₂; bond to *O (a back bond)"}, {"series": "A molecule breaks one of a surface atom's bonds (the etchant: HCl; the proton's relay: none; the surface: α-quartz SiO₂(0001) with 9.7 geminal silanols per nm²; the site: 1; the atom's end groups at first: F₂; the kind of bond: one to the solid; the earlier steps' gas: HF)", "what_changes": "the number of earlier steps on that atom", "here": "0, (*O)₂SiF₂, bond to *O (a back bond)"}], "method": {"slab": "The slab was cut from the bulk crystal, with five planes of Si. Its lowest layers are held at the bulk's places, and their cut bonds are capped with OH. Its top was annealed with the learned potential PET-MAD-S 1.6, and r²SCAN+rVV10 then chose among several forms. For this record DFT relaxed all but the 56 held atoms of the slab's 145 (Si₃₅H₂₆O₈₂F₂), in a periodic cell of 12.88 by 12.88 Å at 120° (1.44 nm²) that is 25 Å high.", "dft": "Plane-wave PAW DFT, with a cutoff of 570 eV (around which the plane waves fade out), the Γ point alone, Gaussian smearing of 0.01 eV and a dipole correction. Each gas is one molecule in a box, at the same cutoff. Structures were converged on r²SCAN+rVV10's own forces, to 0.03 eV/Å unless a doubt says otherwise, by our optimiser, in which a learned potential only chooses the next point. Each energy is then a single point with a search for lower electronic states, magnetic ones included. The values in HSE06-D3(BJ), rev-vdW-DF2, RPBE and ωB97M-V are such single points on r²SCAN+rVV10's structures, and not those methods' own minima or saddles. RPBE has no dispersion term, so can put a state that dispersion binds, as it does a large adsorbed molecule, far too high.", "search": "Paths were searched with the potential PET-MAD (PET-MAD-S 1.6, learned from r²SCAN without spin), with D3(BJ) added. From 2 choices of reacting atoms it relaxed 155 poses with the bonds half made, tried to climb from 9 of them to saddles, and drove the bonds from 16 other starts, and found 19 paths, repeats included. 4 of the lowest paths were then tried in DFT. The record gives one that runs downhill from the gas if there is one, and otherwise the lowest, preferring those without side reactions. Each saddle has a negative curvature in DFT, and was followed down on both sides. A lower path, or another reaction altogether, may exist. Any barrier between the gas and the path's start wasn't searched for in DFT. Beside those counts, a second search from 40 new starts, with another learned potential, offered DFT two further paths. The path that is given came from it. The lowest product was also sought by a second search, from new starts.", "clusters": "A value “on a cluster” is the slab's in ωB97M-V, plus the named method's less ωB97M-V's on H5ClF2O2Si2, which is cut from each structure around the reacting atoms, with H on its 4 cut bonds. A gas is its own cluster. Those runs are the DFT code's, all-electron and scalar-relativistic, with the functionals in x2c-TZVPPall with added diffuse functions, and with no counterpoise correction. CCSD(T) is on restricted Hartree–Fock orbitals, with a frozen core and frozen natural orbitals, in x2c-TZVPPall, and MP2 adds the step to x2c-QZVPPall with diffuse functions, without extrapolating. Whatever the cluster leaves out, such as most of a molecule's binding by dispersion, stays the hybrid's. As a test of the cut, the change from r²SCAN+rVV10 to ωB97M-V in the reaction energy differs by 0.02 eV between cluster and slab, or 3% of that value. The lowest product has a cluster of its own, around its reacting atoms and any other changed bonds, which is cut from the surface before the step too. No test of that cut is given.", "zero_point_terms": "They are harmonic, from the vibrations of 8 atoms at and around the reacting bonds, with all the others held.", "warnings": "The optimiser's points go through the program's interface for dynamics, which can warn of a trajectory's energy whenever the search jumps to an unrelated structure. A real change of electronic state at a given structure shows against its single point, and is then listed as a doubt."}, "known_errors": ["Where 17 saddles from the same search were set against experiments, mostly for small molecules on silicon and metals, r²SCAN+rVV10's energy from the gas was off by 0.38 eV on average (70% of their mean size), and too low in 16. Against seven measured activation energies of eliminations from silanes, halodisilanes and germanes in the gas, r²SCAN+rVV10 with zero-point terms was off by 0.18 eV on average (8%), and missed our mark on the changes between like reactions (0.28 eV off, or about 100% of their mean size). On those molecules ωB97M-V (7%) and CCSD(T) (5%) met our marks. The highest step of one atom's removal didn't predict the measured activation energies of eight whole etches of Si and SiO₂, and missed our mark. Three of those, all by halogens or their atoms, had a stage for which no path to a stable product was found, and the other five were off by 0.8 eV on average (about 80%).", "In a random 44 steps with a whole barrier, a harder search from another seed moved that by a mean 0.04 eV (3%), and lowered no highest saddle by over 0.05 eV, but in two it found only a barrier 0.3 or 0.5 eV (5 or 48%) higher. Of eight with a partial or stray path, it lowered one by 1.05 eV (75% of those barriers' mean). Of 11 with no barrier, it gave a saddle in one. ", "Energies are electronic ones, extrapolated to no smearing, with no zero-point, thermal or entropy terms and no spin–orbit coupling. They hold for this slab and coverage, and the slab's size wasn't varied for this case."], "doubts": ["Some of these results are doubtful; see the notes after them."], "reacting_bonds": {"mechanism_searched": "The reacting Si atom gains Cl, and the O atom from which it parts gains H.", "site_and_mechanism": "directly", "bonds_to_form": ["Si85–Cl146", "O78–H147"], "bonds_to_break": ["Cl146–H147", "Si85–O78"]}, "outcome": "One saddle was found on the path.", "values": [{"quantity": "barrier, for a later part of the step", "definition": "The energy of the saddle less that of the adsorbed complex. The path itself starts 1.60 eV above the latter, and no barrier between those two was calculated.", "eV": {"r²SCAN+rVV10": 1.66, "CCSD(T) on a cluster": 1.83, "HSE06-D3(BJ)": 1.67, "rev-vdW-DF2": 1.64, "RPBE": 1.8, "ωB97M-V": 1.67}, "agreement": "The slab's 4 methods with dispersion span 0.03 eV, or 2% of r²SCAN+rVV10's value.", "zero_point_term_to_add_eV": {"r²SCAN+rVV10": 0.08}}, {"quantity": "saddle's energy from the gas, for a later part of the step", "definition": "The energy of the saddle less that of the reactants apart. It's negative where the saddle lies below the gas's level.", "eV": {"r²SCAN+rVV10": 1.12, "CCSD(T) on a cluster": 1.35, "HSE06-D3(BJ)": 1.15, "rev-vdW-DF2": 1.15, "RPBE": 1.63, "ωB97M-V": 1.19}, "agreement": "The slab's 4 methods with dispersion agree on the sign, and span 0.07 eV, or 6% of r²SCAN+rVV10's value. RPBE, without dispersion, has the same sign as r²SCAN+rVV10.", "zero_point_term_to_add_eV": {"r²SCAN+rVV10": 0.14}}, {"quantity": "reverse barrier, for a part of the step", "definition": "The energy of the saddle less that of the path's end.", "eV": {"r²SCAN+rVV10": 0.46, "CCSD(T) on a cluster": 0.56, "HSE06-D3(BJ)": 0.44, "rev-vdW-DF2": 0.41, "RPBE": 0.49, "ωB97M-V": 0.49}, "agreement": "The slab's 4 methods with dispersion span 0.08 eV, or 17% of r²SCAN+rVV10's value.", "zero_point_term_to_add_eV": {"r²SCAN+rVV10": 0.02}}, {"quantity": "adsorption energy", "definition": "The energy of the adsorbed complex less that of the reactants apart. It's negative where the gas binds, before it reacts. Only places near the reacting sites were searched.", "eV": {"CCSD(T) on a cluster": -0.48, "HSE06-D3(BJ)": -0.52, "rev-vdW-DF2": -0.49, "RPBE": -0.17, "ωB97M-V": -0.48}, "zero_point_term_to_add_eV": {"r²SCAN+rVV10": 0.06}}, {"quantity": "reaction energy", "definition": "The energy of the path's end less that of the reactants apart. It's negative where the step releases energy. The product is the minimum in which this path ends, and may not be the lowest.", "eV": {"r²SCAN+rVV10": 0.66, "CCSD(T) on a cluster": 0.79, "HSE06-D3(BJ)": 0.71, "rev-vdW-DF2": 0.74, "RPBE": 1.14, "ωB97M-V": 0.71}, "agreement": "The slab's 4 methods with dispersion agree on the sign, and span 0.08 eV, or 12% of r²SCAN+rVV10's value. RPBE, without dispersion, has the same sign as r²SCAN+rVV10.", "zero_point_term_to_add_eV": {"r²SCAN+rVV10": 0.12}}, {"quantity": "reaction energy to the lowest product found", "definition": "The same equation's energy, to the lowest product of a separate search over sites and conformers, which a learned potential proposed and DFT relaxed. No path to that product was calculated. This case's series take this value. Its route or site: directly. In it O77 is bonded to H147 and Si70; Si85 is bonded to F145, O78, F144 and Cl146; Cl146 is bonded to Si85; H147 is bonded to O77.", "eV": {"r²SCAN+rVV10": 0.14, "CCSD(T) on a cluster": 0.27, "HSE06-D3(BJ)": 0.21, "rev-vdW-DF2": 0.25, "RPBE": 0.7, "ωB97M-V": 0.18}, "agreement": "The slab's 4 methods with dispersion agree on the sign, and span 0.11 eV, or 79% of r²SCAN+rVV10's value. RPBE, without dispersion, has the same sign as r²SCAN+rVV10."}], "notes": ["No rate is given, since the barrier or the vibrations that were calculated don't support one."], "states": {"about": "All of these are r²SCAN+rVV10's, unless a key names another method. An atom's number is its place in the cell, and a bonded neighbour is any atom within about 1.3 times the sum of the covalent radii, which at a saddle can be a mere contact. Energies count from the surface before the step, with any arriving gas far away. An imaginary wavenumber is from DFT's curvature along a direction that the optimiser's model gave, so its size is a lower limit. Stiff vibrations are the harmonic ones above 1300 cm⁻¹, of the atoms around the reacting bonds alone. A slab's gap and edges are those of the whole thin slab at its k-points, surface states and underside included, so they aren't the material's own. Where a molecule has no bound empty level, its LUMO is a state of its box. The dipole is the whole cell's, and is positive where its positive end is on top.", "in_order": [{"state": "the surface before the step", "is": "a minimum", "lengths_Å": {"Si85–O78": 1.6}, "bonded_neighbours_Å": {"O78": "Si85 1.60, Si66 1.63", "Si85": "F145 1.58, F144 1.58, O77 1.59, O78 1.60"}, "bader_charges_e": {"O78": -1.68, "Si85": 3.38}, "gap_eV": {"r²SCAN+rVV10": 6.24, "HSE06-D3(BJ)": 7.43}, "band_edges_from_the_vacuum_eV": {"r²SCAN+rVV10": {"highest_filled": -8.18, "lowest_empty": -1.93}, "HSE06-D3(BJ)": {"highest_filled": -9.1, "lowest_empty": -1.68}}, "dipole_e_Å": -0.08, "angles_deg": {"Si85–O78–Si66": 138}}, {"state": "the arriving gas", "is": "a molecule of HCl", "lengths_Å": {"Cl146–H147": 1.28}, "stiff_vibrations_per_cm": [2973], "bonded_neighbours_Å": {"Cl146": "H147 1.28", "H147": "Cl146 1.28"}, "bader_charges_e": {"Cl146": -0.29, "H147": 0.29}, "homo_lumo_gap_eV": {"r²SCAN+rVV10": 7.77, "HSE06-D3(BJ)": 8.29}}, {"state": "the adsorbed complex", "is": "a minimum off the path, the lowest that was found with the gas whole, which may lie at another site", "lengths_Å": {"Cl146–H147": 1.32, "H147–O125": 1.77, "Cl146–H127": 2.33}, "stiff_vibrations_per_cm": [2459], "bonded_neighbours_Å": {"O125": "H131 0.97, Si91 1.63", "H127": "O121 0.97", "Cl146": "H147 1.32", "H147": "Cl146 1.32"}, "bader_charges_e": {"O125": -1.46, "H127": 0.63, "Cl146": -0.42, "H147": 0.41, "sum over the atoms from the gas": -0.01}, "gap_eV": {"r²SCAN+rVV10": 6.29, "HSE06-D3(BJ)": 7.46}, "dipole_e_Å": -0.14}, {"state": "the path's start", "is": "a minimum", "energy_eV": 1.06, "lengths_Å": {"Si85–Cl146": 2.27, "O78–H147": 0.99, "Cl146–H147": 2.38, "Si85–O78": 1.8}}, {"state": "the saddle", "is": "a saddle", "energy_eV": 1.12, "lengths_Å": {"Si85–Cl146": 2.22, "O78–H147": 0.99, "Cl146–H147": 2.47, "Si85–O78": 1.86}, "angles_deg": {"H147–Cl146–Si85": 60, "O78–Si85–Cl146": 82, "Cl146–H147–O78": 93, "Si85–O78–H147": 107}, "imaginary_wavenumber_per_cm": 50, "stiff_vibrations_per_cm": [1327, 3296], "bonded_neighbours_Å": {"O78": "H147 0.99, Si66 1.70, Si85 1.86", "Si85": "F145 1.58, F144 1.60, O77 1.67, O78 1.86, Cl146 2.22", "Cl146": "Si85 2.22", "H147": "O78 0.99"}, "bader_charges_e": {"O78": -1.52, "Si85": 3.31, "Cl146": -0.77, "H147": 0.65, "sum over the atoms from the gas": -0.11}, "gap_eV": {"r²SCAN+rVV10": 5.89, "HSE06-D3(BJ)": 6.88}, "dipole_e_Å": -0.26}, {"state": "the path's end", "is": "a minimum", "energy_eV": 0.66, "lengths_Å": {"Si85–Cl146": 2.03, "O78–H147": 0.96, "Cl146–H147": 3.68, "Si85–O78": 2.91}, "stiff_vibrations_per_cm": [3777], "bonded_neighbours_Å": {"O78": "H147 0.96, Si66 1.63", "Si85": "F144 1.57, F145 1.58, O77 1.61, Cl146 2.03", "Cl146": "Si85 2.03", "H147": "O78 0.96"}, "bader_charges_e": {"O78": -1.46, "Si85": 3.31, "Cl146": -0.76, "H147": 0.62, "sum over the atoms from the gas": -0.13}, "gap_eV": {"r²SCAN+rVV10": 6.29, "HSE06-D3(BJ)": 7.47}, "dipole_e_Å": 0.01}]}, "structures": {"about": "Positions in Å of the reacting groups and the atoms that hold them, with the vacuum along +z. The minima and saddles are r²SCAN+rVV10's. The slab is periodic in its plane, so two bonded atoms may be printed a cell apart.", "the path's start": "Si66 4.17 0.94 12.43; O77 1.54 -0.96 13.07; O78 3.80 -0.24 13.63; Si85 2.32 -0.73 14.53; F144 1.26 0.33 15.07; F145 2.44 -2.25 14.96; Cl146 3.56 -0.18 16.35; H147 4.58 -0.42 14.22", "the saddle": "Si66 4.16 0.91 12.43; O77 1.55 -0.94 13.05; O78 3.81 -0.30 13.57; Si85 2.29 -0.78 14.54; F144 0.97 -0.26 15.27; F145 2.69 -2.27 14.90; Cl146 3.43 0.14 16.21; H147 4.59 -0.52 14.14", "the path's end": "Si66 4.20 1.00 12.45; O77 1.32 -1.22 13.53; O78 3.87 0.10 13.76; Si85 1.76 -1.44 15.06; F144 0.87 -2.46 15.87; F145 3.22 -2.05 15.13; Cl146 1.71 0.18 16.27; H147 4.48 -0.62 13.98"}, "notes_on_the_results": {"doubts": ["The path's start lies 1.60 eV above the adsorbed complex. No path up to it was converged, so a higher saddle may lie there.", "At the path's start Cl146–H147 parted already. No saddle was located for that, and one may lie higher."]}, "run_times": ["r²SCAN+rVV10 relaxation, with the learned potential PET-MAD choosing the steps, 10 runs (145 to 147 atoms): 35 to 118 s each on 16 vCPUs (AMD EPYC).", "r²SCAN+rVV10 single point, with a search for lower electronic states, 13 runs (145 to 147 atoms): 43 to 69 s each on 16 vCPUs (AMD EPYC).", "search for the lowest product with the learned potential PET-MAD and D3(BJ) (147 atoms): 691 s on 16 vCPUs (AMD EPYC).", "search for the step's paths with the learned potential PET-MAD and D3(BJ) (147 atoms): 1,942 s on 16 vCPUs (Intel Xeon).", "starts for a second search with the learned potential PET-MAD and D3(BJ) (147 atoms): 548 s on 8 vCPUs (AMD EPYC).", "searches for saddles and their ends with a learned potential, and not DFT (147 atoms): 55 s on one shared H100.", "single points on a second search's paths with the learned potential PET-MAD and D3(BJ) (147 atoms): 283 s on 4 vCPUs (AMD EPYC).", "r²SCAN+rVV10 relaxation of a molecule in the DFT code, with the learned potential PET-MAD choosing the steps (2 atoms): 14 s on 8 vCPUs (AMD EPYC).", "r²SCAN+rVV10 single point of a molecule in the DFT code, with a search for lower electronic states (2 atoms): 14 s on 8 vCPUs (AMD EPYC).", "r²SCAN+rVV10 search for saddles and their ends in the DFT code, with the learned potential PET-MAD choosing the steps (147 atoms): 577 s on 16 vCPUs (AMD EPYC).", "first guesses at the step's saddles with the learned potential PET-MAD and D3(BJ) (147 atoms): 510 s on 16 vCPUs (AMD EPYC).", "relaxations with a learned potential, and not DFT (147 atoms): 44 s on one shared H100.", "checks of the proposed structures with the learned potential PET-MAD and D3(BJ) (147 atoms): 28 s on 8 vCPUs (AMD EPYC).", "rev-vdW-DF2 single point, with a search for lower electronic states, 2 runs (145 to 147 atoms): 33 to 42 s each on 16 vCPUs (AMD EPYC).", "RPBE single point, with a search for lower electronic states, 2 runs (145 to 147 atoms): 23 to 30 s each on 16 vCPUs (AMD EPYC).", "HSE06-D3(BJ) single point, with a search for lower electronic states, 2 runs (145 to 147 atoms): 14 to 23 s each on one H200.", "ωB97M-V single point, with a search for lower electronic states, 2 runs (145 to 147 atoms): 25 to 31 s each on one H200.", "rev-vdW-DF2 single point of a molecule in the DFT code, with a search for lower electronic states (2 atoms): 11 s on 8 vCPUs (AMD EPYC).", "RPBE single point of a molecule in the DFT code, with a search for lower electronic states (2 atoms): 6 s on 8 vCPUs (AMD EPYC).", "HSE06-D3(BJ) single point of a molecule in the DFT code, with a search for lower electronic states (2 atoms): 11 s on 8 vCPUs (AMD EPYC).", "ωB97M-V single point of a molecule in the DFT code, with a search for lower electronic states (2 atoms): 27 s on 8 vCPUs (AMD EPYC).", "rev-vdW-DF2 single points on 3 structures in the DFT code, with a search for lower electronic states (147 atoms): 101 s on 16 vCPUs (AMD EPYC).", "RPBE single points on 3 structures in the DFT code, with a search for lower electronic states (147 atoms): 78 s on 16 vCPUs (AMD EPYC).", "HSE06-D3(BJ) single points on 3 structures in the DFT code, with a search for lower electronic states (147 atoms): 41 s on one H200.", "ωB97M-V single points on 3 structures in the DFT code, with a search for lower electronic states (147 atoms): 88 s on one H200.", "r²SCAN+rVV10 force constants by finite differences in the DFT code, 4 runs (145 to 147 atoms): 242 to 345 s each on 16 vCPUs (AMD EPYC).", "r²SCAN+rVV10 force constants by finite differences in the DFT code (2 atoms): 23 s on 8 vCPUs (AMD EPYC).", "single points of a molecule or a capped cluster in HSE06-D3(BJ), ωB97M-V, r²SCAN+rVV10, in a triple-zeta basis, in the DFT code, 7 runs (2 to 12 atoms): 3 to 11 s each on 8 vCPUs (AMD EPYC, AMD EPYC 9755, Intel Xeon).", "CCSD(T) of a molecule or a capped cluster in a triple-zeta basis, with MP2 in a quadruple-zeta one, in the DFT code, 6 runs (10 to 12 atoms): 20 to 36 s each on 16 vCPUs (AMD EPYC, AMD EPYC 9755, Intel Xeon).", "CCSD(T) of a molecule or a capped cluster in a triple-zeta basis, with MP2 in a quadruple-zeta one, in the DFT code (2 atoms): 3 s on 8 vCPUs (AMD EPYC)."]}